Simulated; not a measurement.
{"formula": "Lu3Cu4Ge4", "space_group": "Immm", "property": "optical response and colour of a metal", "method": {"name": "r²SCAN", "program": "dft", "known_error": "In our tests on 21 metals, its reflectance near 633 nm missed the measured one by 4 percentage points in the median, but by 19 to 28 in copper, TiN and AuAl₂, and in an earlier test by 38 in VN."}, "notes": ["The spectrum is that of independent particles, without local fields or spin–orbit coupling. The free electrons' damping isn't calculated, but taken as 0.1 eV. The transitions between bands are smeared by 0.1 eV, and their lifetimes, which would smooth peaks and dips, are left out.", "A reflectance is a flat surface's at normal incidence, and the colour is that of its mirror reflection in daylight. They and ε are means over polarisations. The film is free-standing and has that mean ε, and the sunlight is AM1.5G. The sphere is far smaller than the wavelength, and a value for a range is a mean over photon energy. The dip is the lowest clear local minimum from 390 to 750 nm, and its place is only rough.", "r²SCAN puts the filled d bands of Cu too high, so any transitions from them begin too low, in a true metal by some tenths of an eV.", "The lowest plasmon is taken as the first energy at which ε₁ rises through zero with an ε₂ under 2, or under 5 if that zero is sharp. The strongest peak of energy loss can lie far higher. Over 8 eV ε₁ often grazes zero, so the plasmon can be many eV wide, and another zero could have counted. Its energy hasn't been tested against measurement."], "structure": {"cell": {"a": 4.101, "b": 6.564, "c": 13.609}, "sites": [["Lu", "2a", 0, 0, 0], ["Lu", "4j", 0.5, 0, 0.371], ["Cu", "8l", 0, 0.3089, 0.3295], ["Ge", "4h", 0, 0.193, 0.5], ["Ge", "4i", 0, 0, 0.2168]], "relaxed_in": "r²SCAN", "starting_structure": "a calculated one from the Materials Project"}, "values": {"unscreened_plasma_energy_of_free_electrons_eV": 3.31, "least_unscreened_plasma_energy_over_polarisations_eV": 2.65, "polarisation_of_plasmon_and_onset": "along a", "lowest_plasmon_eV": 16.31, "interband_onset_eV": null, "reflectance_percent": {"450 nm": 48, "550 nm": 46, "633 nm": 49, "650 nm": 50}, "permittivity_at_633_nm": {"ε1": 6.5, "ε2": 19}, "dip_in_reflectance": {"wavelength_nm": 520, "reflectance_percent": 44}, "interband_ε2": {"0.5 eV": 39, "0.75 eV": 23, "1 eV": 14, "1.25 eV": 14, "1.5 eV": 14, "2 eV": 18, "3 eV": 17, "5 eV": 9.0}, "colour_CIELAB": {"L*": 74, "a*": 4, "b*": -1, "C*": 4}, "sunlight_absorbed_by_an_opaque_piece_percent": 51, "daylight_through_a_10_nm_film_percent": 26, "width_of_hyperbolic_range_eV": 0.0, "absorption_of_a_small_sphere_in_water_um2_per_um3": {"400 to 700 nm": 11, "700 to 1350 nm": 5.3}, "mean_interband_ε2_from_800_to_2500_nm": 19}, "ground_state": {"method": "r²SCAN", "program": "dft", "energy_above_hull_meV_per_atom": 0, "magnetic_order": "none"}, "notes_on_the_results": {"notes": ["The free electrons' plasma energy is 3.31 eV (4.1 along a, 3.1 along b and 2.6 along c). The plasmon is given for light polarised along a, where the crystal conducts best. That polarisation's ε₁ first rises through zero at 1.10 eV, but with an ε₂ of 14 that is too damped to count as a plasmon. The lowest zero that is sharp, or has little loss, is the plasmon at 16.31 eV.", "Up to 8 eV, the mean ε₂ of the transitions between bands has a local peak of 23 at 1.8 eV. For light polarised along a, the ε₂ of the transitions between bands is already over 1 at 0.3 eV, the lowest energy that is looked at, so no onset is given. A clear window, in which it stays under 1 just above the plasmon, is looked for only where the plasmon lies under 5 eV.", "At 633 nm, depending on the polarisation, it reflects 48% along a, 48% along b and 51% along c, a contrast of 2 points by the unrounded values.", "Between 0.5 and 5 eV, a small sphere of it in water absorbs with its most prominent peak at 1.32 eV, where its cross-section for each volume is 5.9 μm² per μm³ and ε is 3.1 + 12i for the polarisation that absorbs most. By 5 eV that cross-section has risen further, to 58. The sphere's plasmon needs ε₁ near −3.5 and a small ε₂.", "From 3.41 eV to 3.96 eV, ε₁ is negative for one polarisation and positive for another, and that is the widest of several such stretches. But to count as hyperbolic it has to be larger in size than ε₂ in both, and no such range is 0.05 eV wide. Within that stretch it comes nearest at 3.63 eV, where ε is 1.6 + 16i along a, −2.0 + 20i along b and 0.60 + 17i along c."]}, "run_times": {"this_property": ["r²SCAN single point with independent-particle optics (11 atoms, 432 k-points, 70 empty bands): 41 min on 4 vCPUs (AMD EPYC)."]}}